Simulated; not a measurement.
{"formula": "La2SeSF2", "space_group": "P4mm", "property": "spin–orbit splittings at the band edges", "method": {"name": "r²SCAN with spin–orbit coupling", "program": "dft", "known_error": "In our tests on 11 semiconductors with no atom heavier than tellurium, r²SCAN's split-off energies were typically 5% under the measured ones (in Carrier and Wei, arXiv:cond-mat/0403409), while its gaps are usually too narrow, and its spin splittings have had only one test against measurement (Sakano et al., arXiv:1205.3005)."}, "notes": ["The bands, and so the gap, were made self-consistent with spin–orbit coupling, with no atom moved.", "The remaining notes are on the crystal's structure and ground state.", "The gap in r²SCAN is typically 20 to 30% too narrow, by our tests."], "structure": {"cell": {"a": 4.106, "c": 7.08}, "sites": [["La", "1a", 0, 0, 0], ["La", "1b", 0.5, 0.5, 0.4475], ["Se", "1a", 0, 0, 0.5746], ["S", "1b", 0.5, 0.5, 0.8783], ["F", "2c", 0.5, 0, 0.2232]], "relaxed_in": "r²SCAN", "starting_structure": "a calculated one from the Open Quantum Materials Database"}, "values": {"r²SCAN_gap_without_the_coupling_eV": 1.78, "r²SCAN_gap_with_the_coupling_eV": 1.68, "valence_top_at": "Γ", "conduction_bottom_at": "Γ", "valence_spin_splitting_meV": 0, "valence_spin_splitting_coefficient_α_eV_Å": "under 0.05", "conduction_spin_splitting_meV": 0, "conduction_spin_splitting_coefficient_α_eV_Å": "under 0.05"}, "ground_state": {"method": "r²SCAN", "program": "dft", "energy_above_hull_meV_per_atom": 14, "magnetic_order": "none"}, "notes_on_the_results": {"notes": ["Without the coupling, neither edge is a threefold level that lies clear of the other bands, so no split-off energy is given.", "Spins at the valence edge: the band's two branches lie within 1 meV of each other. Near Γ they have no splitting that is linear in k, or one with a coefficient under 0.05 eV Å. The fit gives about 0.010, which is too small to be resolved here.", "Spins at the conduction edge: the band's two branches lie within 1 meV of each other. Near Γ they have no splitting that is linear in k, or one with a coefficient under 0.05 eV Å. The fit gives about 0.009, which is too small to be resolved here."]}, "run_times": {"this_property": ["r²SCAN+SOC single point with band energies (6 atoms, 72 k-points, with a search for the band edges over many further k-points): 15 s on 16 vCPUs (AMD EPYC)."]}}